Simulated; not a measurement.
{"formula": "Ba2PdO2F2", "space_group": "I4/mmm", "property": "electron–phonon coupling and superconductivity", "method": {"name": "An attempt at harmonic phonons and their coupling to the electrons by linear response in r²SCAN, without spin–orbit coupling, and then at the isotropic Eliashberg equations, with an assumed μ* of 0.13, the conventional value (arXiv:cond-mat/9604124), which we take at the phonons' root mean square energy", "program": "dft", "known_error": "In our tests on 39 superconductors it gave 0.3 to 5.5 times the measured transition temperature, and typically 1.3 times, on 20 its λ was typically 1.5 times the value inferred from experiment, and a few metals that hardly superconduct, or don't, got transitions of up to 12 K."}, "notes": ["The DFT code relaxed the crystal again in r²SCAN, where its volume is the same. Linear response gave its harmonic phonons and their coupling to the electrons, on a mesh that stands for a supercell 11 Å wide. The electrons' smearing of 0.4 eV, with which the phonons were calculated, can hide a weak charge-density wave. For the sums over the Fermi surface, the phonons and their coupling were interpolated onto a much denser mesh.", "Spin fluctuations are left out, and if they are strong here they would lower the transition, or remove it.", "The remaining notes are on the crystal's structure and ground state.", "Without a U, r²SCAN can turn an insulating oxide or halide with moments into a metal.", "r²SCAN can give a metal moments that are too large, or that the real one lacks, and can choose the wrong order."], "values": {"electron_phonon_coupling_lambda": null, "superconducting_temperature_K": null}, "structure": {"cell": {"a": 4.158, "c": 14.028}, "sites": [["Ba", "4e", 0, 0, 0.3653], ["Pd", "2a", 0, 0, 0], ["O", "4c", 0, 0.5, 0], ["F", "4d", 0, 0.5, 0.25]], "relaxed_in": "r²SCAN", "starting_structure": "a measured one from the Crystallography Open Database"}, "ground_state": {"method": "r²SCAN", "program": "dft", "energy_above_hull_meV_per_atom": 66, "magnetic_order": "ferromagnetic", "kind_of_order_is_decided_in_this_method": false}, "notes_on_the_results": {"notes": ["No value is given. The ground state has moments, which a run in PBEsol didn't keep, and this calculation is of the crystal without them.", "Its Fermi surface has features that are too fine for the mesh. There were 3 runs, in which the phonons' mesh, the k-points and the Fermi surface's mesh stood for supercells of the following widths. At 11, 34 and 90 Å, the Fermi surface wasn't well resolved, and λ was 0.92. At 11, 34 and 135 Å, the Fermi surface wasn't well resolved, and λ was 0.93. At 11, 34 and 180 Å, the same happened. No larger mesh was tried, by our limits on a calculation's memory and time. The run's numbers follow all the same. They may be far off.", "Coupling: λ = 0.93, with 0.27 states per eV per atom at r²SCAN's Fermi level. The density of states is averaged over much less than 0.1 eV, and a mean over that range differs from it. The phonons that couple have a logarithmic mean of 11.9 meV and a root mean square of 15.9 meV, so λ⟨ω²⟩ = 236 meV². That product goes inversely as the mass of the atoms that move, so it weighs light atoms most, and compares the strength of scattering only between crystals of like masses. The highest phonon is 68.0 meV.", "Phonons under 12.3 meV give half of λ. By wavevector, the 9% of the zone that couples most strongly gives half. The three lowest of the 21 branches give 47%. By the atoms that move, Ba gives 0.18, Pd gives 0.06, O gives 0.65 and F gives 0.04.", "Transition: the isotropic Eliashberg equations give 6.9 K with an assumed repulsion of μ* = 0.13 at the phonons' root mean square energy, 8.5 K with 0.10 and 5.5 K with 0.16. McMillan's formula gives 7.2 K, and Allen and Dynes's 7.6 K.", "The anisotropic equations, which let the gap vary over the Fermi surface as it can in a clean crystal, and follow the density of states away from the Fermi level, give 9.3 K. At a quarter of that temperature, the middle 90% of the states at the Fermi level have gaps of 1.00 to 1.96 meV, a spread of 80% of their mean. They fall into two groups, with about 85% of the states near 1.08 and the rest near 1.94 meV.", "The coupling makes the electrons 1 + λ = 1.93 times as heavy, and with that their heat capacity over the temperature is γ = 8.65 mJ/(mol K²) per formula unit. The bands alone give a plasma energy of E = 2.0 eV and a Fermi speed of v = 0.31 × 10⁶ m/s, in the mean over directions. Without defects, the London penetration depth is then ħc√(1 + λ)/E = 137 nm. Mitrović's fit gives a superconducting gap of Δ = 1.13 meV for the isotropic transition, and so a coherence length of ħv/(πΔ(1 + λ)) = 29.9 nm. The isotropic gap and coherence length may be far off in a crystal with two groups of gaps.", "With an eighth of the points on the mesh for the Fermi surface, λ comes out 1% lower, and the transition 0.1 K lower. The density of states on the mesh for the Fermi surface is 20% below the converged one, so λ is probably about as much too low. The figure that is given for the states at the Fermi level is the converged one, and not the mesh's. These numbers are from the run at 11, 34 and 180 Å. The phonons were calculated directly at none of the wavevectors that would double the primitive cell, so an instability there could be missed. Correcting the interpolated phonons on a finer mesh of k-points moves λ by an estimated 28%, so it is rougher than usual."]}, "run_times": {"this_property": ["r²SCAN single point, 2 runs (7 atoms): 6 s (72 k-points) and 15 s (800 k-points) on 4 vCPUs (AMD EPYC).", "r²SCAN relaxation (7 atoms, 400 k-points, 2 steps): 11 s on 4 vCPUs (AMD EPYC).", "r²SCAN DFPT electron–phonon coupling with its ground state, Boltzmann resistivity and Eliashberg equations (7 atoms, 243 k-points, 9-point q-mesh, 4,608-point fine k- and q-mesh): 18 min on 16 vCPUs (AMD EPYC).", "r²SCAN DFPT electron–phonon coupling with its ground state, Boltzmann resistivity and Eliashberg equations, 2 runs (7 atoms, 243 k-points, 9-point q-mesh): 10 min (15,552-point fine k- and q-mesh) and 13 min (36,864-point fine k- and q-mesh) on 60 vCPUs (Intel Xeon).", "Together these used 28 vCPU-hours."]}}